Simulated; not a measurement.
{"formula": "Rb3GaSe3", "space_group": "C2/m", "property": "orbital make-up of the electronic states", "method": {"name": "r²SCAN+rVV10, with Löwdin's projections of the states", "program": "our DFT code", "known_error": "In our tests on 61 crystals, our DFT code and VASP agreed within 0.05 eV on a centre and 1 point on a share nine times in ten, but another choice of orbitals often changes a share by 10 to 60% of itself, and typically moves a centre by 0.1 eV, or by 0.3 for an early metal's d and 0.7 for a metal's p."}, "notes": ["Our DFT code projects the states on free atoms' orbitals, made orthogonal by Löwdin's method, and our own script averages over energy, so counts and shares are approximate.", "A shell's centre is the mean energy of the middle 80% of its filled states, over all its element's atoms, and its marks are the means around their 10% and 90% points. Its count includes its share of the bonds, so a formally empty shell has one too.", "Energies are from the valence-band top, and states are counted down to −17 eV. A shell may have gaps between its marks, so its centre is a mean and needn't be a level. Weight in a distant band can pull a mark far out, and the centre too.", "The shares of the highest filled and the lowest empty state are means over any states that are degenerate with them. Those within 0.3 eV can differ, since a flatter band nearby can outweigh that state.", "These states are calculated without spin–orbit coupling, which would split Rb 4p and Se 4p.", "The remaining notes are on the crystal's structure and ground state.", "The gap in r²SCAN+rVV10 is typically 20 to 30% too narrow, by our tests."], "caution": "Some of these results are doubtful; see the notes after them.", "values": {"filled_shells": {"Rb 4p": {"electrons_per_atom": 6.0, "centre_eV": -10.48, "lower_mark_eV": -10.9, "upper_mark_eV": -10.2}, "Ga 4s": {"electrons_per_atom": 1.0, "centre_eV": -6.39, "lower_mark_eV": -12.5, "upper_mark_eV": -4.7}, "Ga 4p": {"electrons_per_atom": 1.8, "centre_eV": null, "lower_mark_eV": null, "upper_mark_eV": -1.5}, "Se 4p": {"electrons_per_atom": 5.0, "centre_eV": -1.03, "lower_mark_eV": -3.4, "upper_mark_eV": -0.2}}, "shares_within_0.3_eV_of_the_valence_band_top_percent": {"Se 4p": 97, "the rest": 3}, "shares_within_0.3_eV_of_the_conduction_band_bottom_percent": {"Se 4p": 13, "Ga 4s": 9, "the rest": 77}, "shares_of_the_highest_filled_state_percent": {"Se 4p": 98, "the rest": 2}, "shares_of_the_lowest_empty_state_percent": {"Se 4p": 9, "Ga 4s": 8, "the rest": 83}}, "structure": {"cell": {"a": 9.13, "b": 13.526, "c": 8.048, "beta": 102.56}, "sites": [["Rb", "4g", 0, 0.1756, 0], ["Rb", "4h", 0, 0.2483, 0.5], ["Rb", "4i", 0.3911, 0, 0.1495], ["Ga", "4i", 0.1666, 0, 0.6519], ["Se", "4i", 0.1033, 0, 0.3354], ["Se", "8j", 0.2088, 0.3552, 0.2236]], "relaxed_in": "r²SCAN+rVV10", "starting_structure": "a calculated one, made by putting other elements into a structure from the Materials Project or the Crystallography Open Database and relaxing it with the learned potential PET-OMat"}, "ground_state": {"method": "r²SCAN+rVV10", "program": "our DFT code", "energy_above_hull_meV_per_atom": 7, "magnetic_order": "none"}, "notes_on_the_results": {"notes": ["Part of Ga 4p lies far down, among the s bands, which pull its lower mark down to −11.8 eV, and can pull its centre too, which comes out at −4.88 eV, so neither is given as a value.", "The highest energy at which Rb 4p holds most of the states is −10.07 eV, and the next band begins 4.75 eV above that.", "The rest of the states lies in shells that aren't named, such as most elements' outer s, or in no orbital, as between the atoms. At the conduction-band bottom it is so large that the named shells are a poor description. Most metals' empty p shells aren't projected on, so their neighbours' counts and shares take in part of that weight.", "The remaining notes are on the crystal's structure and ground state.", "The crystal lies 7 meV per atom above another structure of this formula, one built by analogy with a form of K₃GaSe₃, in space group P2_1/c."]}, "run_times": {"this_property": ["Our DFT code, r²SCAN+rVV10 single point with density of states (14 atoms, 4×4×4 k-mesh, 448-point k-mesh for the density of states): 74 s on 16 vCPUs (Intel Xeon)."]}}